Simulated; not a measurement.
{"formula": "PbMn3I8", "space_group": "R-3m", "property": "magnetic ground state among collinear orders", "method": {"name": "r²SCAN+U+rVV10 (U = 1.7 eV on Mn)", "program": "dft", "known_error": "On oxides and halides with a U in our tests, it told rightly whether a magnet has a net moment or is an antiferromagnet in 158 of 184, missed measured ordered moments by 0.3 μB on average, and gave an order to 10 of 11 that really have none. Its competing phases and elements may have used any of our builds. Put on one zero, their energies agreed within 0.13 meV per atom in nine of ten, but about one magnetic run in fifty ended in another state."}, "notes": ["The moments are spins alone, and a site's is that within a sphere whose radius is about 0.4 of its atom's shortest bond.", "A label such as I2 counts that element's sites, in the structure's order.", "The values with spin–orbit coupling rest on a further run, with no atom moved and the spins started along c. All the others leave it out.", "In our tests on five chlorides and bromides, the gap in r²SCAN with a U was up to 1.5 eV too narrow.", "With spin–orbit coupling a gap in r²SCAN+U+rVV10 is usually too narrow, so it needn't be nearer the real one than the gap without."], "caution": "Some of these results are doubtful; see the notes after them.", "structure": {"cell": {"a": 8.545, "c": 20.715}, "sites": [["Pb", "3a", 0, 0, 0], ["Mn", "9e", 0.5, 0, 0], ["I", "6c", 0, 0, 0.2538], ["I", "18h", 0.1549, 0.8451, 0.5835]], "relaxed_in": "r²SCAN+U+rVV10 (U = 1.7 eV on Mn)", "starting_structure": "a calculated one from the Alexandria database"}, "values": {"magnetic_order": "antiferromagnetic", "kind_of_order_is_decided_in_this_method": true, "net_moment_μB_per_formula_unit": 0.0, "site_moments_μB": {"Mn": [4.65, -4.65], "I2": [0.04, -0.04], "I1": [0.05, -0.05]}, "with_spin_orbit": {"sizes_of_spin_moments_μB": {"Mn": 4.65}}, "without_it_on_the_same_k_points": {"sizes_of_spin_moments_μB": {"Mn": 4.65}}, "list_of_orders": [{"order": "the ground state's order (spins opposed in none of the Mn–Mn pairs at 4.27 Å, all at 7.34 Å and none at 7.40 Å)", "energy_meV_per_magnetic_atom": -1.1}, {"order": "parallel spins", "energy_meV_per_magnetic_atom": 0}, {"order": "spins opposed in 2/3 of the Mn–Mn pairs at 4.27 Å, 1/3 at 7.34 Å and 1/3 at 7.40 Å", "energy_meV_per_magnetic_atom": 0.6}, {"order": "spins opposed in 2/3 of the Mn–Mn pairs at 4.27 Å, 1/3 at 7.34 Å and 2/3 at 7.40 Å", "energy_meV_per_magnetic_atom": 1.0}]}, "ground_state": {"method": "r²SCAN+U+rVV10", "program": "dft", "energy_above_hull_meV_per_atom": 23}, "notes_on_the_results": {"notes": ["By their coarse meshes of k-points, the list's energies can be several meV off.", "The crystal's relaxation began in space group C2/m with 12 atoms in the primitive cell, and ended within 0.03 Å of the higher symmetry of space group R-3m.", "Spins are parallel out to 4.27 Å, and opposed in all of the Mn–Mn pairs at 7.33 Å and in none at 7.40 Å. The spins form alternating (001) layers, 6.9 Å apart.", "This is the lowest state found from ten collinear starts. The list's distances and energies, per Mn, are from rougher runs with fewer k-points, on the structure relaxed from parallel spins. With the two compared states relaxed and with the full k-points, this state lies 1.1 meV per Mn below parallel spins. The list leaves out further states, from +1.7 up.", "The ground state's band edges weren't searched for again with spin–orbit coupling, so its gap with that may be too wide."]}}